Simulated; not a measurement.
{"formula": "ScZr4Ni5Sn5", "space_group": "R3m", "property": "electric field gradients and quadrupole couplings", "method": {"name": "r²SCAN", "program": "our DFT code", "known_error": "In our tests on 74 crystals, 83 quadrupole couplings of various elements lay typically 10% from the measured ones, and within 25% four times in five, though small ones can be far off."}, "notes": ["The gradients are for atoms at rest. Vzz is the tensor's principal value of largest size. A coupling is the size of eQVzz/h, for the isotope's tabulated quadrupole moment Q (Stone, IAEA, INDC(NDS)-0833, 2021). A site's number counts its element's sites in the structure's order.", "Spin–orbit coupling is left out, which can move the gradients at and beside Sn. In our tests it moved some heavy elements' by next to nothing, and Bi's in Bi₂Se₃ by over half.", "The gradient at Ni2, Ni3, Ni4 and Ni5 is less sure than the known error says. In our repeats of gradients over 0.3 × 10²¹ V/m² that passed our other checks, our DFT code's and VASP's sizes differed by over a quarter at 17 of 48 sites of Ni and 12 of 44 of Ir, against 4% of all others."], "caution": "Some of these results are doubtful; see the notes after them.", "values": {"sites": {"Sc": {"Vzz_1e21_V_per_m2": -0.28, "asymmetry": 0.0, "Vzz_axis": "along c (towards a neighbouring Ni)", "isotope": "45Sc", "quadrupole_coupling_size_MHz": 1.48, "highest_NQR_line_MHz": 0.318}, "Zr1": {"Vzz_1e21_V_per_m2": 0.01}, "Zr2": {"Vzz_1e21_V_per_m2": 0.54, "asymmetry": 0.0, "isotope": "91Zr", "quadrupole_coupling_size_MHz": 2.28, "highest_NQR_line_MHz": 0.685}, "Zr3": {"Vzz_1e21_V_per_m2": -0.31, "asymmetry": 0.0, "isotope": "91Zr", "quadrupole_coupling_size_MHz": 1.33, "highest_NQR_line_MHz": 0.4}, "Zr4": {"Vzz_1e21_V_per_m2": 0.34, "asymmetry": 0.0, "isotope": "91Zr", "quadrupole_coupling_size_MHz": 1.44, "highest_NQR_line_MHz": 0.432}, "Ni1": {"Vzz_1e21_V_per_m2": 0.0}, "Ni2": {"Vzz_1e21_V_per_m2": -0.09, "asymmetry": 0.0, "isotope": "61Ni", "quadrupole_coupling_size_MHz": 0.334, "highest_NQR_line_MHz": 0.167}, "Ni3": {"Vzz_1e21_V_per_m2": 0.23, "asymmetry": 0.0, "isotope": "61Ni", "quadrupole_coupling_size_MHz": 0.897, "highest_NQR_line_MHz": 0.448}, "Ni4": {"Vzz_1e21_V_per_m2": -0.93, "asymmetry": 0.0, "isotope": "61Ni", "quadrupole_coupling_size_MHz": 3.65, "highest_NQR_line_MHz": 1.82}, "Ni5": {"Vzz_1e21_V_per_m2": 0.19, "asymmetry": 0.0, "isotope": "61Ni", "quadrupole_coupling_size_MHz": 0.742, "highest_NQR_line_MHz": 0.371}, "Sn1": {"Vzz_1e21_V_per_m2": -0.11, "asymmetry": 0.0}, "Sn2": {"Vzz_1e21_V_per_m2": -0.84, "asymmetry": 0.0}, "Sn3": {"Vzz_1e21_V_per_m2": 0.14, "asymmetry": 0.0}, "Sn4": {"Vzz_1e21_V_per_m2": -1.16, "asymmetry": 0.0}, "Sn5": {"Vzz_1e21_V_per_m2": 0.36, "asymmetry": 0.0}}}, "structure": {"cell": {"a": 4.325, "c": 53.046}, "sites": [["Sc", "3a", 0, 0, 0], ["Zr", "3a", 0, 0, 0.1993], ["Zr", "3a", 0, 0, 0.3993], ["Zr", "3a", 0, 0, 0.5991], ["Zr", "3a", 0, 0, 0.7994], ["Ni", "3a", 0, 0, 0.0501], ["Ni", "3a", 0, 0, 0.2493], ["Ni", "3a", 0, 0, 0.4497], ["Ni", "3a", 0, 0, 0.6486], ["Ni", "3a", 0, 0, 0.8494], ["Sn", "3a", 0, 0, 0.0997], ["Sn", "3a", 0, 0, 0.2995], ["Sn", "3a", 0, 0, 0.4995], ["Sn", "3a", 0, 0, 0.6992], ["Sn", "3a", 0, 0, 0.8993]], "relaxed_in": "r²SCAN", "starting_structure": "a calculated one from the Materials Project"}, "ground_state": {"method": "r²SCAN", "program": "our DFT code", "energy_above_hull_meV_per_atom": 5, "magnetic_order": "none"}, "notes_on_the_results": {"notes": ["At Ni1, Vzz is under 0.005 in size, and is counted as zero.", "At Zr1, Zr2, Zr3, Zr4, Ni2, Ni3, Ni4, Ni5, Sn1, Sn2, Sn3, Sn4 and Sn5, a coarser mesh of k-points may change the gradient by up to a quarter, or by 0.04 × 10²¹ V/m² where it is small.", "At Zr1 the asymmetry comes out as 0.00, and 91Zr's coupling and highest NQR line as 0.037 and 0.011 MHz. Only Vzz is given as a value, and it shows only that the gradient is near zero, since in a metal so small a one may be mostly the k-mesh's noise."]}, "run_times": {"this_property": ["Our DFT code, r²SCAN single point with electric field gradients, 2 runs (15 atoms): 24 s (361 k-points) and 54 s (675 k-points) on 16 vCPUs."]}}